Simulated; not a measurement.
{"formula": "Nb3Sb", "space_group": "Pm-3n", "property": "electron–phonon coupling and superconductivity", "method": {"name": "Harmonic phonons and their coupling to the electrons by linear response in r²SCAN, without spin–orbit coupling, and then the isotropic Eliashberg equations, with an assumed μ* of 0.13, the conventional value (arXiv:cond-mat/9604124), which we take at the phonons' root mean square energy", "program": "dft", "known_error": "In our tests on 39 superconductors it gave 0.3 to 5.5 times the measured transition temperature, and typically 1.3 times, on 20 its λ was typically 1.5 times the value inferred from experiment, and a few metals that hardly superconduct, or don't, got transitions of up to 12 K."}, "notes": ["The mesh of phonons stands for a supercell 16 Å wide. The electrons' smearing of 0.4 eV, with which the phonons were calculated, can hide a weak charge-density wave. For the sums over the Fermi surface, the phonons and their coupling were interpolated onto a much denser mesh.", "The anisotropic transition temperature is from equations that let the gap vary over the Fermi surface, and follow the density of states away from the Fermi level.", "A transition temperature of zero means that none was found down to 0.1 K.", "Our own script gets the gap at 0 K, which is Δ and not 2Δ, from the isotropic transition by Mitrović's fit, the coherence length from that gap, and the penetration depth from λ and the plasma energy, as means over directions for a crystal without defects."], "caution": "Some of these results are doubtful; see the notes after them.", "structure": {"cell": {"a": 5.281}, "sites": [["Nb", "6c", 0.25, 0, 0.5], ["Sb", "2a", 0, 0, 0]], "relaxed_in": "r²SCAN", "starting_structure": "a measured one from the Crystallography Open Database"}, "values": {"electron_phonon_coupling_lambda": 0.35, "lambda_by_the_element_that_moves": {"Nb": 0.29, "Sb": 0.06}, "three_lowest_branches_share_of_lambda_percent": 12, "most_strongly_coupled_share_of_the_zone_that_gives_half_of_lambda_percent": 22, "superconducting_temperature_K": 0.12, "superconducting_temperature_at_other_mu_star_K": {"0.10": 0.39, "0.16": 0}, "superconducting_temperature_anisotropic_K": 0.0, "superconducting_temperature_by_mcmillans_formula_K": 0.14, "superconducting_temperature_by_allen_and_dynes_formula_K": 0.14, "superconducting_gap_meV": 0.018, "london_penetration_depth_nm": 97, "coherence_length_nm": 3100, "sommerfeld_coefficient_with_phonon_enhancement_mJ_per_K2_per_mol_of_formula_units": 4.0, "states_of_both_spins_at_fermi_level_per_eV_per_atom": 0.31, "plasma_energy_eV": 2.4, "root_mean_square_fermi_speed_1e6_m_per_s": 0.36, "coupling_weighted_logarithmic_mean_phonon_energy_meV": 20, "coupling_weighted_root_mean_square_phonon_energy_meV": 22, "lambda_times_mean_square_phonon_energy_meV2": 160, "phonon_energy_below_which_half_of_lambda_lies_meV": 21, "highest_phonon_energy_meV": 31}, "measured": ["The measured resistivity is 72 μΩ cm, at 300 K, by a four-probe method, on a single crystal (Webb et al., Physical Review B, 1977).", "The measured electron–phonon coupling is 0.3, by McMillan's formula from the critical temperature, from the heat capacity, on a collection of large grains (Knapp et al., Physical Review B, 1976).", "The measured superconducting critical temperature is 0.2 K (quoted by Chen et al., arXiv:2107.14689, 2021).", "A measured resistivity includes scattering by defects, and in a magnet by spins.", "The coupling isn't measured directly. It is fitted to a tunnelling spectrum, or worked out from the critical temperature with an assumed Coulomb repulsion.", "Measured: Sommerfeld coefficient 1.1 mJ/(K²·mol of atoms) (A15, heat capacity).", "Measured: electron–phonon coupling constant 0.3 (A-15, average over Fermi surface, heat capacity).", "Measured: electron–phonon coupling constant 0.3 (A15).", "Measured: superconducting temperature 0.2 K (A15).", "Measured: superconducting temperature 0.2 K (A15, approximate value)."], "ground_state": {"method": "r²SCAN", "program": "dft", "energy_above_hull_meV_per_atom": 0, "magnetic_order": "none"}, "notes_on_the_results": {"notes": ["The density of states is averaged over much less than 0.1 eV, and a mean over that range differs from it.", "With an eighth of the points on the mesh for the Fermi surface, λ comes out 2% lower, and the transition 0.1 K lower. The full mesh's density of states is within 3% of the converged one. The phonons' own mesh wasn't refined. The phonons were calculated directly at none of the wavevectors that would double the primitive cell, so an instability there could be missed."]}, "run_times": {"this_property": ["r²SCAN single point, 2 runs (8 atoms): 2 s (54 k-points) and 8 s (686 k-points) on 4 vCPUs.", "r²SCAN relaxation (8 atoms, 256 k-points, 2 steps): 6 s on 4 vCPUs (Intel Xeon Platinum 8223CL).", "r²SCAN DFPT electron–phonon coupling with its ground state, Boltzmann resistivity and Eliashberg equations (8 atoms, 6×6×6 k-mesh, 3×3×3 q-mesh, 16×16×16 fine k- and q-mesh): 4.9 min on 60 vCPUs (Intel Xeon).", "Together these used 5.0 vCPU-hours."]}}